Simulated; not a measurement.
{"formula": "Zn3Ti2O7", "space_group": "Cmc2_1", "property": "effective masses", "method": {"name": "r²SCAN without spin–orbit coupling or phonons, as the bare bands' conductivity masses, averaged over each edge's carriers at 300 K", "program": "The DFT code and BoltzTraP2 26.3.1", "known_error": "We have no test on bands as narrow as its holes', whose masses depend strongly on the functional, and whose real carriers often hop as small polarons, while in our tests the electrons' masses of 12 semiconductors were 8% off HSE06's."}, "notes": ["A carrier's mass is the harmonic mean over directions.", "The distance to the next band is the least at one k-point, among the states within 0.1 eV of the edge.", "Coordinates of k are in the reciprocal axes of the conventional cell.", "The remaining notes are on the crystal's structure and ground state.", "The gap in r²SCAN is typically 20 to 30% too narrow, by our tests."], "caution": "Some of these results are doubtful; see the notes after them.", "structure": {"cell": {"a": 18.09, "b": 5.168, "c": 5.225}, "sites": [["Zn", "4a", 0, 0.2442, 0], ["Zn", "8b", 0.1991, 0.2717, 0.0772], ["Ti", "8b", 0.1037, 0.2527, 0.5421], ["O", "4a", 0, 0.1319, 0.5875], ["O", "8b", 0.0779, 0.4283, 0.2042], ["O", "8b", 0.1299, 0.0777, 0.8441], ["O", "8b", 0.2046, 0.3588, 0.4567]], "relaxed_in": "r²SCAN", "starting_structure": "a calculated one from the Alexandria database"}, "values": {"electron_mass_mₑ": 2.3, "electron_masses_by_direction_mₑ": {"along c": 1.4, "along b": 1.8, "along a": 37}, "electron_density_of_states_mass_mₑ": 4.7, "effective_density_of_conduction_states_at_300_K_per_cm3": 2.5e+20, "conduction_bottom_at": "zone-boundary point k = (1, 0, 0)", "distance_to_the_next_conduction_band_eV": 0.0, "hole_mass_mₑ": 3.9, "hole_masses_by_direction_mₑ": {"along c": 3.1, "along a": 3.2, "along b": 7.0}, "hole_density_of_states_mass_mₑ": 5.1, "effective_density_of_valence_states_at_300_K_per_cm3": 2.9e+20, "valence_top_at": "near k = (1, 0.43, 0)", "distance_to_the_next_valence_band_eV": 0.0}, "ground_state": {"method": "r²SCAN", "program": "dft", "energy_above_hull_meV_per_atom": 68, "magnetic_order": "none"}, "notes_on_the_results": {"notes": ["HSE06 puts the conduction bottom at Γ, so the electrons' masses may differ from these."]}, "run_times": {"this_property": ["r²SCAN single point with band energies, 5 runs (24 atoms, 36 k-points): from 8 s (bands at 50 k-points) to 42 s (bands at 320 k-points) on 16 vCPUs (AMD EPYC), summing to 2.5 min.", "r²SCAN single point with band energies (24 atoms, 36 k-points, bands at 1 k-point): 13 s on 4 vCPUs (AMD EPYC).", "BoltzTraP2, band interpolation and Boltzmann transport (24 atoms, 13 bands, 540 irreducible k-points): 7 s on 4 vCPUs (Intel Xeon).", "Together these used 42 vCPU-minutes."]}}